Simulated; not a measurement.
{"material": "amorphous Ta₅₈Ga₄₂ oxide", "nominal_atomic_percent": {"Ga": 13.64, "O": 67.53, "Ta": 18.83}, "how_its_cells_were_made": "The learned potential PET-MAD-S 1.6 cooled 6 melts of about 98 atoms (starting temperature 4000 to 4300 K) at 88 to 95 K/ps, with its pressure corrected to DFT's, to 45% of their starting temperature, and then to 300 K in a few ps. VASP, in r²SCAN+rVV10 without spin, then relaxed each glass's atoms and volume at 0 K. Springs kept the hot anions from pairing. So fast a quench leaves more disorder than a real glass has, and the composition may really crystallise or unmix.", "cell": "Number 4 of 6. One cell's values scatter about the glass's.", "atoms_in_the_cell": {"Ga": 14, "O": 66, "Ta": 18}, "structure": {"method": "A learned potential's quench, last relaxed in r²SCAN+rVV10 by our DFT code.", "cubic_cell_side_angstrom": 10.892, "positions_angstrom": {"Ga": [[10.12, 8.47, 5.26], [10.83, 2.48, 2.86], [3.01, 3.29, 2.04], [8.96, 1.83, 9.15], [7.41, 7.64, 5.3], [4.65, 1.58, 3.89], [1.41, 3.32, 8.23], [7.45, 8.04, 0.94], [9.8, 5.17, 4.69], [5.91, 0.52, 9.11], [9.01, 4.87, 0.16], [7.41, 0.64, 0.82], [6.06, 10.05, 3.33], [7.22, 10.72, 5.83]], "O": [[2.05, 0.08, 10.6], [3.43, 1.88, 0.96], [6.5, 7.38, 8.43], [5.33, 3.67, 5.75], [8.99, 6.91, 4.63], [2.22, 10.13, 3.72], [3.49, 6.74, 0.07], [9.33, 0.59, 1.1], [6.06, 0.73, 4.66], [0.43, 7.55, 6.31], [3.34, 9.2, 1.16], [6.52, 1.97, 1.75], [5.98, 8.49, 2.15], [9.16, 8.6, 1.66], [5.7, 0.03, 0.15], [4.57, 0.14, 2.59], [9.58, 8.37, 9.0], [10.66, 5.69, 0.32], [1.72, 4.19, 9.76], [6.7, 4.52, 7.98], [3.36, 4.97, 4.6], [6.89, 10.41, 7.78], [1.61, 3.18, 3.29], [5.18, 2.04, 8.3], [3.07, 1.8, 4.82], [6.95, 4.33, 3.65], [5.14, 5.75, 2.44], [4.65, 3.25, 3.0], [9.66, 3.17, 4.11], [10.58, 3.33, 7.58], [8.74, 0.87, 5.74], [1.52, 6.75, 9.11], [0.64, 4.72, 5.4], [0.49, 10.05, 1.5], [7.52, 9.19, 10.35], [8.48, 3.68, 1.44], [5.97, 7.08, 0.14], [8.96, 9.6, 4.32], [1.19, 9.34, 8.49], [4.46, 5.13, 8.78], [8.43, 8.48, 6.66], [7.45, 1.26, 9.95], [1.1, 7.43, 1.15], [10.51, 5.5, 3.02], [9.33, 3.56, 9.73], [8.41, 6.39, 1.29], [2.74, 10.68, 6.6], [8.35, 2.51, 7.56], [2.46, 4.82, 1.37], [3.16, 7.5, 2.99], [4.13, 10.63, 9.3], [1.76, 1.55, 8.45], [2.88, 3.65, 7.04], [0.44, 2.29, 1.07], [6.07, 4.43, 0.1], [0.69, 2.0, 5.71], [10.8, 0.71, 3.5], [6.46, 9.19, 4.96], [0.24, 10.07, 5.75], [7.62, 10.56, 2.43], [6.02, 6.44, 5.26], [10.3, 0.67, 9.49], [8.05, 5.67, 9.63], [0.15, 8.28, 3.36], [8.78, 4.36, 6.06], [10.01, 5.93, 7.97]], "Ta": [[1.53, 0.28, 5.17], [1.76, 5.73, 10.79], [10.24, 6.91, 1.91], [2.12, 3.69, 5.15], [0.27, 0.65, 0.24], [7.75, 8.74, 8.53], [4.48, 7.29, 1.56], [6.07, 5.78, 9.59], [2.4, 10.75, 8.46], [1.86, 8.76, 2.47], [0.22, 7.62, 8.14], [6.67, 3.76, 1.82], [3.89, 0.12, 0.66], [9.63, 2.47, 5.96], [4.93, 3.69, 7.57], [8.82, 4.53, 8.07], [5.32, 5.03, 4.32], [9.58, 10.23, 2.69]]}}, "density": {"method": "The volume that VASP's r²SCAN+rVV10 gave after the learned potential's quench.", "known_error": "It was 4% from the measured density (root mean square) in 45 oxide glasses and dense films.", "g_per_cm3": 6.8}, "thermal_conductivity": {"method": "Calculated by the harmonic theory of Allen and Feldman, in r²SCAN+rVV10 without spin, by our plane-wave PAW DFT code. That relaxed the cell's atoms again at its volume, to 0.003 eV/Å, and found its force constants by perturbation theory, at 500 eV and Γ. They were interpolated to 4×4×4 wavevectors, with the long-ranged forces of the Born charges. A mode's diffusivity sums its couplings to the others by the heat flux, and we gave that sum's delta function a Gaussian's standard deviation of 1.1 meV, which is four spacings of the lower half of the modes. The modes have Bose–Einstein statistics, and the structure is frozen at every temperature. Anharmonicity, the long free paths of sound waves, any electrons' heat and a film's interfaces are left out.", "known_error": "It usually reads low, and it failed its check on films. For about 55 bulk oxide glasses at room temperature, it gave a median 0.8 of the measured value, and 0.65 to 1.1 for eight in ten. About a quarter of those were measured as diffusivities, which we multiplied by our own heat capacities. For 19 oxide and nitride films the median was 0.8 too, but that range was 0.5 to 1.6, and it predicted the changes between one laboratory's films no better than assuming none. In–Zn and In–Ga–Zn oxides read 0.45 to 0.75, and no oxide of Hf or Zr could be checked. Other temperatures are nearly unchecked, and the cold values can be much lower still, as Si₃N₄'s was at 100 K.", "at_300_k_w_per_m_k": 0.701, "along_x_y_and_z_at_300_k_w_per_m_k": [0.675, 0.717, 0.712], "by_temperature_w_per_m_k": {"100 K": 0.362, "150 K": 0.489, "200 K": 0.582, "250 K": 0.65, "300 K": 0.701, "400 K": 0.768, "500 K": 0.807, "600 K": 0.83}}, "dielectric_response": {"method": "Perturbation theory in r²SCAN+rVV10 by our DFT code, on a shifted 2×2×2 mesh, with the ions' part from the harmonic modes at Γ. One soft mode can dominate that part in a cell.", "known_error": "These weren't themselves checked against measurements. In 356 oxide cells both constants were a median 2% above those of a method in VASP, whose static constant erred by about 25% against measured oxides. That one was 1.6 to 1.8 times too high for five of nine films with much La or Zr, and only 0.4 to 0.6 of the four highest measured constants, those of Nb₂O₅, SrTa₂O₆, LaLuO₃ and a bismuth borate.", "electronic_dielectric_constant": 3.93, "static_dielectric_constant": 15.7, "mean_born_charges_e": {"Ga": 3.31, "O": -2.25, "Ta": 5.69}}, "run_times": ["r²SCAN+rVV10 relaxation, perturbation theory with a field and Allen–Feldman sums in our DFT code (98 atoms): 555 s on 16 vCPUs (AMD EPYC)."]}